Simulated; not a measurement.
{"formula": "RbK3Tl4Cl8", "space_group": "R-3m", "property": "orbital make-up of the electronic states", "method": {"name": "r²SCAN+rVV10, with Löwdin's projections of the states", "program": "our DFT code", "known_error": "In our tests on 61 crystals, our DFT code and VASP agreed within 0.05 eV on a centre and 1 point on a share nine times in ten, but another choice of orbitals often changes a share by 10 to 60% of itself, and typically moves a centre by 0.1 eV, or by 0.3 for an early metal's d and 0.7 for a metal's p."}, "notes": ["Our DFT code projects the states on free atoms' orbitals, made orthogonal by Löwdin's method, and our own script averages over energy, so counts and shares are approximate.", "A shell's centre is the mean energy of the middle 80% of its filled states, over all its element's atoms, and its marks are the means around their 10% and 90% points. Its count includes its share of the bonds, so a formally empty shell has one too.", "Energies are from the valence-band top, and states are counted down to −17 eV. A shell may have gaps between its marks, so its centre is a mean and needn't be a level. Weight in a distant band can pull a mark far out, and the centre too.", "The shares of the highest filled and the lowest empty state are means over any states that are degenerate with them. Those within 0.3 eV can differ, since a flatter band nearby can outweigh that state.", "The rest of the states lies in shells that aren't named, such as most elements' outer s, or in no orbital, as between the atoms. Most metals' empty p shells aren't projected on, so their neighbours' counts and shares take in part of that weight.", "These states are calculated without spin–orbit coupling, which would split Rb 4p and Tl 6p.", "The remaining notes are on the crystal's structure and ground state.", "Without spin–orbit coupling, the gap in r²SCAN+rVV10 of a halide of Tl or Pb is typically about 10% too narrow.", "With spin–orbit coupling a gap in r²SCAN+rVV10 is usually too narrow, so it needn't be nearer the real one than the gap without."], "values": {"filled_shells": {"Rb 4p": {"electrons_per_atom": 6.0, "centre_eV": -9.07, "lower_mark_eV": -9.1, "upper_mark_eV": -9.0}, "K 3p": {"electrons_per_atom": 6.0, "centre_eV": -11.92, "lower_mark_eV": -12.0, "upper_mark_eV": -11.9}, "Tl 6s": {"electrons_per_atom": 1.9, "centre_eV": -3.06, "lower_mark_eV": -4.2, "upper_mark_eV": -0.3}, "Tl 6p": {"electrons_per_atom": 0.7, "centre_eV": null, "lower_mark_eV": null, "upper_mark_eV": -1.6}, "Cl 3p": {"electrons_per_atom": 5.6, "centre_eV": -1.59, "lower_mark_eV": -2.6, "upper_mark_eV": -0.7}}, "shares_within_0.3_eV_of_the_valence_band_top_percent": {"Cl 3p": 65, "Tl 6s": 33, "the rest": 3}, "shares_within_0.3_eV_of_the_conduction_band_bottom_percent": {"Tl 6p": 69, "Cl 3p": 6, "the rest": 25}, "shares_of_the_highest_filled_state_percent": {"Cl 3p": 66, "Tl 6s": 32, "the rest": 2}, "shares_of_the_lowest_empty_state_percent": {"Tl 6p": 62, "the rest": 38}}, "structure": {"cell": {"a": 8.935, "c": 22.15}, "sites": [["Rb", "3a", 0, 0, 0], ["K", "9e", 0.5, 0, 0], ["Tl", "3b", 0, 0, 0.5], ["Tl", "9d", 0.5, 0, 0.5], ["Cl", "6c", 0, 0, 0.2534], ["Cl", "18h", 0.1636, 0.8364, 0.5853]], "relaxed_in": "r²SCAN+rVV10", "starting_structure": "a calculated one from the Alexandria database"}, "ground_state": {"method": "r²SCAN+rVV10", "program": "our DFT code", "energy_above_hull_meV_per_atom": 24, "magnetic_order": "none"}, "notes_on_the_results": {"notes": ["Part of Tl 6p lies far down, among the s bands, which pull its lower mark down to −13.9 eV, and can pull its centre too, which comes out at −4.09 eV, so neither is given as a value.", "The highest energy at which Rb 4p holds most of the states is −9.04 eV, and the next band begins 4.70 eV above that. The highest energy at which K 3p holds most of the states is −11.79 eV, and the next band begins 2.05 eV above that."]}, "run_times": {"this_property": ["Our DFT code, r²SCAN+rVV10 single point with density of states (16 atoms, 4×4×4 k-mesh, 8×8×8 k-mesh for the density of states): 51 s on 16 vCPUs (Intel Xeon)."]}}